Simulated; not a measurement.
{"material": "amorphous SiO₂/largely crystalline HfO₂ with an oxide layer of 50% B and 50% Sc, at 10.9×10¹⁴ cations/cm²", "family": "thinner and thicker dipole layers between amorphous silica and largely crystalline hafnia", "design": {"dopant": "Sc", "codopant": "B", "share": 50, "cations": 12}, "added_cations_1e14_per_cm2": {"B": 5.44, "Sc": 5.44}, "method": "Learned potentials made this structure. NEP89 quenched the two films, and PET-MAD relaxed them, and then, with every mass set to 25 u, melted the middle of the stack at 5000 K, held it at 3200 K for 4.5 ps, cooled it to 1400 K in 9 ps and then to 100 K, and relaxed it. r²SCAN at 500 eV (PAW, Γ point, dipole correction) then relaxed it for up to 12 steps, towards 0.12 eV/Å. Atoms tagged 0 stayed where the potentials put them, and those tagged 2 moved as one body. The undoped stacks' and crystalline oxides' values were calculated beforehand in the DFT code, with the same PAW files. A threshold shift is the vacuum step of a blank, which is the same stack with a layer of HfO₂, less this stack's. The blank's layer has as many cations as this one. What HSE06 adds to the blank is taken from a blank with eight. No cell was tested for whether bonds still join the silica to the hafnia.", "check_against_measurements": "At this dose the method failed its check. With La, Al and Y, mean shifts from the blank were 0.37 V off, where predicting no shift gives 0.29, though the three came out in the measured order. From the stack with no layer, which wasn't the check's zero, they were 0.20 V off. The measured values were interpolated or scaled from other doses, and the other elements and quantities are unchecked at this one. No measured shift was compared for B. Measured with Sc alone, in other stacks: −0.05 V for a whole film of its oxide, with fixed charge taken out (Adachi et al., ECS Transactions 11(4), 157, 2007).", "limits": "There is no silicon channel, gate metal or fixed charge, and the layer was put at the interface by hand. The potentials have no explicit long-range electrostatics. PET-MAD's energies favour large dipoles more than r²SCAN's do, so it probably exaggerates differences between layers. The slab's free faces can set its gap. The melt's height is fixed by an assumed volume for each oxide, which the added thickness mostly repeats.", "note": "This is one small glass. Its step scatters from glass to glass by 0.6 to 1.2 V, depending on the layer, so only the mean of many is a prediction. A state's shares are as the DFT code divides it among the atoms, and another division would give other shares.", "zero_of_the_shifts": "The blank only adds HfO₂ to HfO₂, which should shift nothing, yet its vacuum step lies 0.41 ± 0.05 V from that of the stack with no layer, for an unknown cause. So the zero of these shifts is unsure by about that much, and those from the blank were mostly more negative than the measured ones. This layer's mean shift is negative from the blank and positive from the stack with no layer, so the calculation doesn't show which way it moves a threshold.", "threshold_shift_of_all_cells_V": {"mean": -0.246, "standard_error": 0.081, "cells": 127, "mean_from_the_stack_with_no_layer": 0.161}, "r2SCAN": {"vacuum_step_hafnia_less_silica_eV": -2.748, "slab_gap_eV": 3.039, "highest_filled_state_shares": {"Si": 0.02, "O": 0.94, "Hf": 0.0, "B": 0.0, "Sc": 0.04}, "lowest_empty_state_shares": {"Si": 0.0, "O": 0.39, "Hf": 0.61, "B": 0.0, "Sc": 0.0}, "threshold_shift_V": 1.135, "largest_force_left_eV_per_angstrom": 0.063, "dopants": {"B": {"effective_coordination_number": 2.93, "oxygen_bond_angstrom": 1.374, "share_of_its_oxygens_on_Si": 0.12, "share_of_its_oxygens_on_Hf": 0.47}, "Sc": {"effective_coordination_number": 4.56, "oxygen_bond_angstrom": 2.05, "share_of_its_oxygens_on_Si": 0.33, "share_of_its_oxygens_on_Hf": 0.42}}, "Si_O_Si_bridges": 44, "oxygens_on_one_Si": 8, "O_O_bonds": 0}, "structure_from_the_learned_potentials": {"cell_angstrom": [10.5, 10.5, 30.0], "elements": "Si O Si O O Si Si O Si O O O O Si O Si O O O O Si O Si O O Si Si Si O O O O Si O O Si O O O Si O O O Si O Si O O O O O O O Si Si O O O O O O O Si Si Si O Si O O Si O O Hf Hf Hf Hf Hf O O O Hf Hf O Hf Hf O O O O O O Hf O O O O O O Hf Hf O Hf O O O O O O Hf O O O Hf O Hf O Hf Hf O O O O O Hf O Hf O O O O O Hf Hf O Hf Hf O O O O O O O O B B Sc Sc O O O O Sc O O O O B O B O O B B O O O O Sc O O Sc O Sc", "tags": "111100101001000000000101111000010101001010100010101100110001111111110011222122222111221121121212111112121112121222121121221212121221122121112122111111111111111111111111111111", "positions_angstrom": [[7.852, 5.139, 8.961], [5.116, 3.439, 11.712], [1.154, 2.199, 11.335], [8.484, 8.103, 11.743], [0.617, 8.298, 5.893], [5.634, 7.336, 8.573], [5.339, 4.171, 13.157], [6.863, 6.361, 9.023], [9.701, 9.107, 11.977], [8.092, 10.269, 7.969], [0.619, 5.64, 6.028], [4.788, 7.811, 9.825], [3.835, 1.949, 5.402], [0.667, 4.243, 6.858], [4.625, 6.351, 7.747], [8.202, 0.136, 6.374], [4.425, 3.103, 7.644], [7.179, 9.641, 5.562], [0.771, 4.534, 8.457], [8.822, 2.155, 8.603], [4.677, 1.736, 8.482], [7.68, 4.208, 10.281], [8.435, 2.931, 7.236], [2.561, 9.322, 9.922], [3.973, 1.323, 12.609], [4.931, 0.004, 12.785], [3.942, 2.393, 11.39], [1.352, 7.004, 6.488], [7.817, 1.752, 6.251], [5.42, 7.312, 5.401], [9.778, 3.491, 6.536], [10.494, 9.315, 10.558], [3.579, 0.453, 6.045], [8.062, 2.501, 12.325], [2.006, 3.444, 6.426], [3.765, 8.607, 10.804], [9.753, 10.49, 5.894], [1.272, 7.04, 8.122], [3.281, 7.716, 12.026], [5.799, 8.831, 5.967], [4.774, 9.751, 11.385], [2.869, 7.014, 5.94], [2.507, 3.101, 11.347], [7.788, 0.97, 9.017], [6.238, 1.427, 8.806], [0.658, 9.84, 6.39], [9.273, 5.932, 8.825], [2.009, 0.063, 5.836], [0.678, 5.949, 10.668], [0.725, 9.852, 7.999], [7.869, 0.557, 10.545], [0.222, 8.532, 13.124], [3.978, 0.544, 7.623], [3.627, 3.347, 6.248], [0.215, 4.913, 11.858], [1.104, 1.097, 10.136], [5.976, 8.555, 7.56], [4.214, 4.76, 5.649], [7.401, 4.099, 7.759], [4.164, 5.241, 13.473], [0.906, 5.043, 13.283], [4.041, 1.739, 9.94], [7.936, 4.032, 11.852], [0.389, 5.973, 9.067], [7.862, 0.88, 12.128], [6.831, 4.811, 12.815], [1.119, 10.012, 9.622], [9.1, 5.132, 12.204], [4.566, 9.791, 5.484], [4.319, 6.324, 6.144], [1.121, 1.486, 12.802], [0.056, 3.389, 11.228], [6.904, 4.438, 23.067], [9.492, 2.684, 24.166], [4.241, 9.687, 24.158], [2.774, 4.261, 18.529], [9.494, 9.684, 24.163], [8.345, 0.938, 24.591], [5.495, 6.185, 22.583], [2.773, 6.186, 22.778], [1.658, 4.437, 23.07], [5.224, 6.228, 20.415], [3.997, 2.575, 18.828], [0.241, 2.722, 20.516], [9.491, 6.183, 24.165], [5.535, 4.44, 24.542], [6.64, 8.011, 20.792], [1.444, 4.4, 20.968], [0.285, 7.939, 24.532], [3.86, 9.752, 18.956], [2.594, 0.944, 17.167], [1.658, 7.938, 23.062], [5.34, 9.978, 16.639], [8.343, 4.437, 24.594], [6.922, 2.716, 19.096], [0.284, 4.433, 24.54], [8.972, 9.398, 19.477], [1.348, 9.799, 18.979], [2.777, 0.981, 19.222], [3.51, 10.14, 15.922], [4.177, 1.001, 20.763], [6.907, 7.932, 23.064], [4.119, 4.614, 20.208], [2.771, 2.689, 22.782], [6.665, 0.854, 20.922], [1.478, 0.977, 20.937], [4.204, 6.964, 18.232], [0.246, 2.679, 22.584], [5.336, 2.749, 20.394], [8.025, 6.183, 22.772], [3.983, 7.885, 20.628], [5.492, 2.695, 22.582], [6.908, 0.937, 23.064], [2.77, 9.688, 22.77], [0.091, 9.874, 20.489], [5.534, 0.939, 24.531], [2.646, 8.089, 19.048], [5.227, 9.765, 20.485], [8.345, 7.93, 24.591], [8.833, 3.922, 17.493], [8.02, 2.689, 22.777], [3.094, 7.941, 24.589], [10.17, 2.686, 15.914], [4.241, 2.689, 24.168], [1.736, 6.126, 18.984], [1.655, 0.937, 23.064], [2.42, 8.62, 16.714], [3.094, 0.936, 24.59], [1.109, 7.947, 20.8], [0.243, 9.688, 22.578], [5.535, 7.938, 24.535], [7.732, 7.896, 19.012], [7.883, 4.532, 19.169], [3.094, 4.44, 24.599], [4.243, 6.188, 24.168], [0.306, 6.03, 20.412], [5.494, 9.683, 22.575], [7.044, 8.324, 17.185], [9.473, 1.162, 20.522], [6.613, 4.487, 20.946], [0.25, 6.182, 22.585], [0.203, 9.492, 16.39], [0.285, 0.932, 24.538], [8.017, 9.684, 22.782], [1.817, 1.656, 13.979], [1.122, 8.556, 16.093], [7.805, 6.868, 13.071], [0.788, 4.206, 15.09], [1.39, 2.686, 18.862], [2.041, 4.454, 16.605], [5.296, 3.3, 14.508], [9.267, 7.084, 14.399], [3.818, 4.33, 15.355], [9.464, 4.265, 20.374], [4.306, 9.711, 14.075], [1.908, 0.565, 14.821], [4.443, 4.793, 17.356], [4.312, 6.17, 17.095], [2.196, 2.897, 14.475], [9.359, 2.752, 17.052], [6.473, 9.895, 18.765], [9.278, 1.539, 17.72], [6.246, 9.39, 17.42], [10.419, 7.731, 14.2], [6.627, 6.094, 18.93], [4.14, 6.481, 15.797], [0.969, 7.588, 15.152], [9.188, 6.527, 19.287], [4.235, 7.295, 13.719], [6.491, 0.47, 12.893], [9.138, 0.032, 12.625], [0.631, 0.872, 16.572], [6.066, 7.475, 13.517], [7.947, 0.878, 19.268]]}, "structure_after_r2SCAN": {"cell_angstrom": [10.5, 10.5, 30.0], "elements": "Si O Si O O Si Si O Si O O O O Si O Si O O O O Si O Si O O Si Si Si O O O O Si O O Si O O O Si O O O Si O Si O O O O O O O Si Si O O O O O O O Si Si Si O Si O O Si O O Hf Hf Hf Hf Hf O O O Hf Hf O Hf Hf O O O O O O Hf O O O O O O Hf Hf O Hf O O O O O O Hf O O O Hf O Hf O Hf Hf O O O O O Hf O Hf O O O O O Hf Hf O Hf Hf O O O O O O O O B B Sc Sc O O O O Sc O O O O B O B O O B B O O O O Sc O O Sc O Sc", "tags": "111100101001000000000101111000010101001010100010101100110001111111110011222122222111221121121212111112121112121222121121221212121221122121112122111111111111111111111111111111", "positions_angstrom": [[7.858, 5.15, 8.932], [5.142, 3.57, 11.655], [1.193, 2.357, 11.183], [8.597, 8.139, 11.724], [0.617, 8.298, 5.893], [5.634, 7.336, 8.573], [5.388, 4.309, 13.084], [6.863, 6.361, 9.023], [9.764, 9.188, 11.988], [8.092, 10.269, 7.969], [0.619, 5.64, 6.028], [4.798, 7.86, 9.814], [3.835, 1.949, 5.402], [0.667, 4.243, 6.858], [4.625, 6.351, 7.747], [8.202, 0.136, 6.374], [4.425, 3.103, 7.644], [7.179, 9.641, 5.562], [0.771, 4.534, 8.457], [8.822, 2.155, 8.603], [4.677, 1.736, 8.482], [7.73, 4.241, 10.272], [8.435, 2.931, 7.236], [2.607, 9.452, 9.864], [4.002, 1.462, 12.568], [4.965, 0.139, 12.691], [3.969, 2.521, 11.334], [1.352, 7.004, 6.488], [7.817, 1.752, 6.251], [5.42, 7.312, 5.401], [9.778, 3.491, 6.536], [10.572, 9.457, 10.602], [3.579, 0.453, 6.045], [8.152, 2.564, 12.323], [2.006, 3.444, 6.426], [3.791, 8.728, 10.739], [9.753, 10.49, 5.894], [1.272, 7.04, 8.122], [3.283, 7.888, 11.984], [5.799, 8.831, 5.967], [4.824, 9.871, 11.302], [2.869, 7.014, 5.94], [2.551, 3.254, 11.223], [7.788, 0.97, 9.017], [6.238, 1.427, 8.806], [0.658, 9.84, 6.39], [9.266, 5.941, 8.754], [2.009, 0.063, 5.836], [0.666, 6.097, 10.595], [0.725, 9.852, 7.999], [7.908, 0.587, 10.552], [0.254, 8.616, 13.162], [3.978, 0.544, 7.623], [3.627, 3.347, 6.248], [0.262, 5.038, 11.753], [1.138, 1.222, 10.023], [5.976, 8.555, 7.56], [4.214, 4.76, 5.649], [7.401, 4.099, 7.759], [4.278, 5.447, 13.387], [1.046, 5.231, 13.114], [4.061, 1.766, 9.944], [8.011, 4.086, 11.831], [0.374, 5.992, 9.012], [7.913, 0.948, 12.122], [6.906, 4.879, 12.784], [1.15, 10.109, 9.588], [9.168, 5.188, 12.188], [4.566, 9.791, 5.484], [4.319, 6.324, 6.144], [1.137, 1.721, 12.68], [0.093, 3.539, 11.082], [6.974, 4.955, 22.733], [9.561, 3.202, 23.832], [4.311, 10.204, 23.824], [2.781, 4.738, 18.33], [9.563, 10.201, 23.829], [8.414, 1.455, 24.257], [5.565, 6.703, 22.248], [2.843, 6.704, 22.444], [1.727, 4.955, 22.736], [5.301, 6.735, 20.044], [4.025, 3.063, 18.548], [0.274, 3.218, 20.195], [9.56, 6.7, 23.831], [5.605, 4.957, 24.208], [6.717, 8.489, 20.44], [1.517, 4.9, 20.606], [0.354, 8.457, 24.198], [3.912, 10.222, 18.618], [2.604, 1.342, 16.897], [1.727, 8.455, 22.728], [5.444, 10.608, 16.34], [8.413, 4.955, 24.26], [6.969, 3.207, 18.777], [0.354, 4.95, 24.205], [9.009, 9.871, 19.206], [1.372, 10.31, 18.671], [2.825, 1.467, 18.919], [3.561, 10.461, 15.744], [4.243, 1.474, 20.443], [6.976, 8.45, 22.729], [4.202, 5.093, 19.974], [2.84, 3.207, 22.448], [6.725, 1.362, 20.612], [1.53, 1.485, 20.629], [4.3, 7.382, 18.067], [0.316, 3.197, 22.25], [5.393, 3.248, 20.072], [8.095, 6.701, 22.438], [4.057, 8.405, 20.358], [5.561, 3.213, 22.248], [6.977, 1.455, 22.73], [2.84, 10.205, 22.436], [0.129, 10.384, 20.174], [5.603, 1.456, 24.196], [2.686, 8.572, 18.783], [5.281, 10.241, 20.154], [8.414, 8.447, 24.257], [8.979, 4.267, 17.243], [8.09, 3.206, 22.443], [3.164, 8.458, 24.255], [10.222, 2.968, 15.632], [4.311, 3.206, 23.834], [1.772, 6.641, 18.676], [1.725, 1.454, 22.73], [2.475, 8.946, 16.586], [3.164, 1.453, 24.255], [1.17, 8.457, 20.488], [0.313, 10.206, 22.244], [5.605, 8.455, 24.201], [7.802, 8.382, 18.632], [7.962, 5.011, 18.822], [3.163, 4.958, 24.265], [4.312, 6.705, 23.834], [0.345, 6.538, 20.081], [5.563, 10.2, 22.241], [7.142, 8.902, 16.81], [9.516, 1.664, 20.214], [6.709, 5.01, 20.601], [0.32, 6.7, 22.251], [0.244, 9.712, 16.158], [0.354, 1.45, 24.204], [8.087, 10.202, 22.447], [1.87, 1.912, 13.827], [1.186, 8.774, 15.956], [7.912, 6.907, 13.043], [0.82, 4.534, 14.92], [1.428, 3.144, 18.571], [2.104, 4.839, 16.414], [5.3, 3.474, 14.459], [9.441, 6.954, 14.377], [3.878, 4.617, 15.239], [9.521, 4.78, 20.065], [4.339, 9.818, 13.962], [1.996, 0.769, 14.615], [4.504, 5.212, 17.189], [4.399, 6.58, 16.92], [2.232, 3.132, 14.368], [9.441, 3.076, 16.772], [6.528, 10.379, 18.458], [9.329, 1.864, 17.437], [6.336, 9.956, 17.077], [10.507, 7.746, 14.191], [6.723, 6.583, 18.546], [4.229, 6.908, 15.639], [1.056, 7.69, 15.158], [9.264, 7.022, 18.932], [4.366, 7.53, 13.605], [6.515, 0.598, 12.862], [9.16, 0.084, 12.663], [0.652, 1.115, 16.307], [6.213, 7.636, 13.428], [7.982, 1.352, 18.964]]}, "run_times": ["melt and quench of 2 cells with the learned potential PET-MAD, 64 runs (174 atoms): 3,039 to 5,379 s each on 4 vCPUs (AMD EPYC).", "r²SCAN relaxation, 127 runs (174 atoms): 98 to 826 s each on 16 vCPUs (AMD EPYC, Intel Xeon).", "HSE06 single point, 4 runs (174 atoms): 584 to 919 s each on 16 vCPUs (AMD EPYC, Intel Xeon)."]}